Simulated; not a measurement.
{"material": "amorphous HfSiO₄", "defect": "Cr in place of Si", "method": "These results are calculated by density functional theory, in the hybrid HSE06 unless a key names another functional. The film is modelled by 6 periodic cells, with no surface, which were chosen from 8 for a low energy, a wide gap and few dangling bonds. First the learned potential PET-MAD-S 1.6 quenched them from the melt at about 70 K/ps, with springs to keep hot anions from pairing. r²SCAN then aged each by keeping whichever of over 100 local disturbances lowered it, and r²SCAN+rVV10 relaxed it to zero stress. Plain r²SCAN then relaxed its atoms once more. Each site is a random Si atom of a cell. The film only relaxes about the defect, and isn't melted or annealed with it, so an impurity that was there during growth may be bonded otherwise. Our plane-wave PAW DFT code relaxed each charge at fixed volume and spin, first in r²SCAN (500 eV) from distorted starts and from the neighbouring charges' structures, and then in HSE06 (450 eV) from the best of those, and at some sites also from the bond that two holes make in the cell with nothing added, at Γ. Spin–orbit coupling and zero-point motion are left out. Charged cells have Kumagai and Oba's correction, and vertical levels that of Gake et al., both in our own code, with the film's dielectric constants from perturbation theory in r²SCAN, at Γ in one to three of its cells. A carrier that is trapped away from the defect gets a point charge of its own, even in a neutral cell. Where such a neutral has one pair and no spin, the defect's point charge is shifted by the dipole of the ions' moves. With a distant carrier the correction is rough, and can be off by more than the error stated below.", "known_error": "In our tests, mostly on vacancies, H and main-group guests in oxides and nitrides, a site's thermodynamic level in HSE06 moved by 0.05 eV in VASP at the same structures (root mean square), by 0.2 in a cell four times as large, and by 0.2 with 60% more starts, which moved a mean of six sites by 0.1. Most hardly moved, and a few by 1 eV or more. Those starts moved HSE06's vertical levels by 0.4 eV, and formation energies in both HSE06 and r²SCAN by 0.2, apart from two sites in Si₃N₄. Where we compared them, HSE06's gaps of such cells lay from about 1.5 eV under measured ones (SiO₂ and AlN) to about 1 over (Nb₂O₅), so whether a level near an edge is in a real film's gap isn't settled.", "check_against_measurements": "In HSE06, eleven vertical levels in amorphous oxides were 0.9 eV from measured absorption, photoemission and detrapping energies (root mean square), which misses our bar of 0.6, though an absorption also has the attraction that these leave out. The error in a change was 1.2 eV, against 2.1 for predicting none. HSE06's thermodynamic levels in two silicate glasses failed against redox potentials in melts: under 80% of pairs were in order, and changes were worse than predicting none. A melt compensates each charge and these cells don't, and the errors follow the defect's charge, by about 1 eV for each unit.", "definitions": "A level is the Fermi level at which two relaxed charges are equal in energy, whatever barrier lies between them. A vertical level keeps the atoms of its first charge, and has no attraction between electron and hole. Each method's edges are its own highest filled and lowest empty levels of the same cell with nothing added. They can be tail states, and they and the film's own traps can lie on the miscoordinated atoms that a fast quench leaves. U is the level at which a charge gains an electron less that at which it loses one. It is given only at sites where every carrier is on or beside the defect, and the spin on the Cr changes in both steps with no bond between anions made or broken, so its mean needn't be the difference of the mean levels. A carrier counts as spread if under about half of it lies in a sphere of 15 atoms' volume. So small a cell can't hold a shallow, hydrogen-like state. A state with no unpaired electron is spin-restricted. Each method has its own state of each charge, which is the lowest that it found before any correction, except that one with a spread carrier has to be 0.7 eV lower to count, and one with a carrier trapped elsewhere 0.5 eV. Charges that weren't tried can be lower, as the film itself can trap further carriers. A bond is any contact within 0.45 Å of the covalent radii's sum that no third atom bridges at over 80°. But two cations, or two anions, that have two N or O neighbours in common count as bonded only if they share a filled orbital near the gap. Formation energies have the Fermi level at the method's own valence edge, and exchange atoms with bcc Cr and Si. They leave out what the glass itself gained, where undoing the defect shows a gain. If the Cr held all the change, its formal valence would be the charge plus 4. An atom's spin or share is that in its Voronoi cell. Where a state lists contacts between the film's cations, two that have an N or O neighbour in common appear only if they share a filled orbital near the gap. A real bond can be missing from that list.", "charges_tried": ["+2", "+1", "0", "−1", "−2"], "site": "2 of 6", "place_angstrom": [9.69, 3.58, 7.34], "bonds_of_the_Si_that_was_there_in_r2scan": "O at 1.62, O at 1.63, O at 1.64, O at 1.65 Å", "the_host_cells_atoms_by_number_of_bonds_in_r2scan": {"Hf": {"5": 3, "6": 8, "7": 5, "8": 2}, "O": {"2": 35, "3": 32, "4": 5}, "Si": {"4": 18}}, "structure_before_relaxing_made_from_the_r2scan_host": {"lattice_angstrom": [[11.216, -0.168, -0.146], [-0.168, 11.274, -0.493], [-0.139, -0.49, 11.715]], "positions_angstrom": {"Hf1": [1.93, 1.25, 8.39], "Hf2": [2.91, 9.06, 1.54], "Hf3": [10.09, 8.39, 4.92], "Hf4": [0.16, 4.84, 1.02], "Hf5": [9.53, 5.81, 10.0], "Hf6": [2.87, 10.13, 9.76], "Hf7": [6.29, 4.38, 2.33], "Hf8": [3.73, 6.86, 9.02], "Hf9": [10.75, 9.46, 1.72], "Hf10": [5.75, 0.67, 1.84], "Hf11": [1.45, 8.65, 7.02], "Hf12": [9.83, 2.53, 3.53], "Hf13": [9.43, 9.12, 8.58], "Hf14": [6.83, 5.53, 8.17], "Hf15": [1.08, 7.36, 10.75], "Hf16": [6.08, 7.21, 0.32], "Hf17": [0.97, 0.13, 5.03], "Hf18": [6.47, 8.53, 9.3], "O19": [9.74, 5.62, 2.14], "O20": [7.27, 0.01, 6.18], "O21": [1.06, 9.47, 5.3], "O22": [1.35, 10.7, 2.19], "O23": [5.61, 6.73, 10.04], "O24": [9.31, 8.12, 2.23], "O25": [11.22, 6.27, -0.28], "O26": [7.49, 9.39, 7.6], "O27": [4.58, 8.04, 1.12], "O28": [2.6, 1.83, 1.89], "O29": [9.45, 2.21, 8.17], "O30": [4.78, 4.81, 3.42], "O31": [7.71, 4.03, 3.76], "O32": [6.89, 4.81, 6.34], "O33": [3.09, 2.79, 7.92], "O34": [0.94, 1.02, 6.74], "O35": [7.64, 3.45, 0.33], "O36": [2.51, 5.75, 4.5], "O37": [10.19, -0.3, 8.95], "O38": [7.93, 9.89, 9.94], "O39": [8.47, 1.25, 4.09], "O40": [7.17, 4.47, 9.86], "O41": [9.7, 3.88, 11.03], "O42": [3.83, 0.64, 9.33], "O43": [7.16, 6.43, 2.04], "O44": [5.62, 9.14, 5.75], "O45": [0.48, 1.97, 9.48], "O46": [6.55, 2.37, 5.43], "O47": [9.89, 2.95, 1.48], "O48": [4.76, 4.96, 8.35], "O49": [11.25, 4.01, 7.08], "O50": [0.69, 6.78, 6.68], "O51": [2.0, 0.77, -0.49], "O52": [8.05, 7.11, 8.97], "O53": [5.71, 2.35, 10.27], "O54": [11.26, 1.35, 3.76], "O55": [1.95, -0.84, 8.53], "O56": [7.51, 0.28, 1.08], "O57": [3.42, 7.96, 6.87], "O58": [9.55, 10.2, 0.39], "O59": [0.28, 7.05, 3.86], "O60": [8.51, 6.8, -0.02], "O61": [8.97, 4.82, 8.13], "O62": [2.76, 0.8, 4.42], "O63": [4.92, 6.66, 5.15], "O64": [4.0, 4.26, 5.93], "O65": [10.4, 7.92, 9.88], "O66": [4.52, 8.95, 9.31], "O67": [2.79, 6.28, 10.58], "O68": [2.41, 8.95, 11.32], "O69": [0.91, 8.43, 1.08], "O70": [9.02, 3.35, 5.86], "O71": [3.8, 10.9, 1.83], "O72": [0.2, 5.91, 9.16], "O73": [5.77, 7.29, 7.58], "O74": [6.1, 0.27, 3.76], "O75": [1.98, 8.13, 9.0], "O76": [10.45, 9.96, 3.64], "O77": [1.57, 5.7, 2.08], "O78": [9.32, 1.36, 10.7], "O79": [4.89, 0.57, -0.14], "O80": [2.42, 5.34, 7.86], "O81": [9.3, 6.49, 4.73], "O82": [10.82, 4.25, 3.93], "O83": [3.54, 2.85, -0.38], "O84": [6.97, 9.04, -0.13], "O85": [8.25, 8.99, 5.14], "O86": [5.72, 2.57, 1.97], "O87": [-0.79, 8.85, 7.06], "O88": [5.74, 5.06, 0.31], "O89": [2.63, 7.98, 3.17], "O90": [1.11, 3.29, 0.37], "Si91": [7.08, 0.92, 4.85], "Si92": [2.23, 2.15, 0.32], "Si93": [10.29, 5.73, 3.76], "Si94": [9.19, 3.06, 0.0], "Si95": [7.47, 3.69, 5.36], "Si96": [4.91, 7.8, 6.26], "Si97": [8.21, -0.95, 0.35], "Si98": [8.7, 6.79, 1.59], "Si99": [3.6, 4.21, 7.48], "Si100": [6.42, 3.61, 10.97], "Si101": [4.05, 5.35, 4.75], "Si102": [7.13, 9.71, 6.02], "Si103": [10.17, 1.27, 9.29], "Si104": [1.81, 6.64, 3.36], "Si105": [4.61, 1.87, -1.09], "Si106": [2.7, 0.56, 2.85], "Si107": [0.77, 5.55, 7.69], "Cr108": [9.69, 3.58, 7.34]}}, "gap_in_hse06_ev": 6.01, "gap_in_r2scan_ev": 4.84, "levels": [{"charges": "+2/+1", "above_valence_edge_in_hse06_ev": 0.78, "below_conduction_edge_in_hse06_ev": 5.23, "above_valence_edge_in_r2scan_ev": -0.14, "notes_on_hse06": ["Here a carrier lies mainly on the film's atoms beyond the defect's first neighbours at charge +2, in a trap that the film has anyway or that the defect made."]}, {"charges": "+1/0", "above_valence_edge_in_hse06_ev": 1.04, "below_conduction_edge_in_hse06_ev": 4.97, "above_valence_edge_in_r2scan_ev": 0.78}, {"charges": "0/−1", "above_valence_edge_in_hse06_ev": 2.77, "below_conduction_edge_in_hse06_ev": 3.24, "above_valence_edge_in_r2scan_ev": 2.3}, {"charges": "−1/−2", "above_valence_edge_in_hse06_ev": 4.52, "below_conduction_edge_in_hse06_ev": 1.49, "above_valence_edge_in_r2scan_ev": 4.0}], "vertical_levels": [{"from_charge": "+1", "to_charge": "0", "above_valence_edge_in_hse06_ev": 2.39, "below_conduction_edge_in_hse06_ev": 3.62}, {"from_charge": "0", "to_charge": "+1", "above_valence_edge_in_hse06_ev": -0.19, "below_conduction_edge_in_hse06_ev": 6.2, "notes_on_hse06": ["Here it lies within the valence band."]}, {"from_charge": "0", "to_charge": "−1", "above_valence_edge_in_hse06_ev": 4.7, "below_conduction_edge_in_hse06_ev": 1.31}, {"from_charge": "−1", "to_charge": "0", "above_valence_edge_in_hse06_ev": 1.0, "below_conduction_edge_in_hse06_ev": 5.01}, {"from_charge": "−1", "to_charge": "−2", "above_valence_edge_in_hse06_ev": 5.96, "below_conduction_edge_in_hse06_ev": 0.05}, {"from_charge": "−2", "to_charge": "−1", "above_valence_edge_in_hse06_ev": 2.95, "below_conduction_edge_in_hse06_ev": 3.06}], "u_by_charge_in_hse06_ev": {"0": 1.73, "−1": 1.75}, "states_in_hse06": [{"charge": "+2", "unpaired_electrons": 2, "carriers": "some trapped elsewhere in the film", "lowest_of_the_charges_tried_at_fermi_levels": "below 0.78 eV", "formation_energy_in_r2scan_ev": 2.65, "correction_included_in_hse06_ev": 0.8, "bonds_of_the_added_Cr": "O at 1.72, O at 1.76, O at 1.77, O at 1.82 Å", "new_bonds_between_anions": ["O25–O69 at 1.45 Å"], "atoms_with_most_spin": [{"atom": "Cr108", "spin": 1.84}], "trapped_pairs": [{"what": "two holes, in a new bond", "mainly_on": [{"atom": "O25", "from_the_added_atom_angstrom": 5.4, "bonds": "O at 1.45, Hf at 2.18, Hf at 2.31, Hf at 2.45 Å"}, {"atom": "O69", "from_the_added_atom_angstrom": 6.6, "bonds": "O at 1.45, Hf at 2.14, Hf at 2.22 Å"}]}], "other_minima": [{"uncorrected_energy_over_this_in_hse06_ev": 0.31, "unpaired_electrons": 2}, {"uncorrected_energy_over_this_in_hse06_ev": 0.65, "unpaired_electrons": 0, "carriers": "on or beside the defect"}], "unpaired_electrons_tried_in_either_method": [0, 2], "starts": {"HSE06": 3, "r²SCAN": 16}, "largest_force_ev_per_angstrom": 0.019, "relaxed_positions_of_atoms_that_moved_over_0.15_angstrom": {"Hf2": [3.15, 8.97, 1.48], "Hf4": [0.2, 4.72, 1.37], "Hf15": [1.19, 7.28, 10.62], "Hf16": [6.18, 7.14, 0.21], "O22": [1.3, 10.47, 1.98], "O25": [11.2, 6.6, 0.16], "O27": [4.75, 7.99, 1.14], "O36": [2.5, 5.9, 4.57], "O37": [10.29, -0.3, 9.11], "O41": [9.91, 4.08, 11.26], "O50": [0.65, 6.83, 6.88], "O62": [2.64, 0.57, 4.36], "O68": [2.28, 8.89, 11.39], "O69": [0.51, 7.99, 0.87], "O70": [9.1, 3.37, 5.6], "O72": [0.27, 5.78, 9.35], "O77": [1.71, 5.76, 2.07], "O78": [9.39, 1.53, 10.73], "O81": [9.41, 6.39, 4.83], "O82": [11.01, 4.28, 3.58], "O89": [2.55, 8.08, 3.09], "O90": [1.12, 3.26, 0.54], "Si94": [9.28, 3.2, 0.05], "Si106": [2.6, 0.36, 2.79]}}, {"charge": "+1", "unpaired_electrons": 1, "carriers": "on or beside the defect", "lowest_of_the_charges_tried_at_fermi_levels": "above 0.78 eV and below 1.04 eV", "formation_energy_in_r2scan_ev": 2.51, "correction_included_in_hse06_ev": 0.23, "bonds_of_the_added_Cr": "O at 1.66, O at 1.69, O at 1.69, O at 1.71 Å", "atoms_with_most_spin": [{"atom": "Cr108", "spin": 0.98}], "other_minima": [{"uncorrected_energy_over_this_in_hse06_ev": 2.33, "unpaired_electrons": 1, "carriers": "some trapped elsewhere in the film"}], "unpaired_electrons_tried_in_either_method": [1], "starts": {"HSE06": 2, "r²SCAN": 9}, "largest_force_ev_per_angstrom": 0.038, "relaxed_positions_of_atoms_that_moved_over_0.15_angstrom": {"Hf3": [9.82, 8.28, 4.84], "Hf17": [1.12, 0.13, 5.11], "O21": [1.64, 9.65, 5.32], "O24": [9.33, 8.08, 2.41], "O28": [2.51, 1.79, 1.74], "O29": [9.28, 2.07, 8.18], "O44": [5.49, 9.19, 5.85], "O45": [0.36, 2.08, 9.39], "O51": [2.0, 0.93, -0.76], "O54": [11.23, 1.19, 3.73], "O62": [2.76, 0.97, 4.33], "O76": [10.63, 9.81, 3.81], "O81": [9.26, 6.33, 4.73], "O85": [8.02, 8.88, 5.08], "O87": [-0.79, 8.92, 6.87], "O90": [1.17, 3.39, 0.22], "Si92": [2.26, 2.22, 0.19]}}, {"charge": "0", "unpaired_electrons": 2, "carriers": "on or beside the defect", "lowest_of_the_charges_tried_at_fermi_levels": "above 1.04 eV and below 2.77 eV", "formation_energy_in_r2scan_ev": 3.29, "bonds_of_the_added_Cr": "O at 1.74, O at 1.75, O at 1.76, O at 1.80 Å", "atoms_with_most_spin": [{"atom": "Cr108", "spin": 1.83}], "unpaired_electrons_tried_in_either_method": [0, 2], "starts": {"HSE06": 1, "r²SCAN": 11}, "largest_force_ev_per_angstrom": 0.019, "relaxed_positions_of_atoms_that_moved_over_0.15_angstrom": {"O29": [9.35, 2.03, 8.24], "O37": [10.26, -0.38, 9.09], "O70": [9.02, 3.28, 5.7]}}, {"charge": "−1", "unpaired_electrons": 3, "carriers": "on or beside the defect", "lowest_of_the_charges_tried_at_fermi_levels": "above 2.77 eV and below 4.52 eV", "formation_energy_in_r2scan_ev": 5.6, "correction_included_in_hse06_ev": 0.12, "bonds_of_the_added_Cr": "O at 1.89, O at 1.91, O at 1.94, O at 1.98, O at 2.22 Å", "atoms_with_most_spin": [{"atom": "Cr108", "spin": 2.8}], "other_minima": [{"uncorrected_energy_over_this_in_hse06_ev": 0.25, "unpaired_electrons": 3}], "unpaired_electrons_tried_in_either_method": [1, 3], "starts": {"HSE06": 2, "r²SCAN": 15}, "largest_force_ev_per_angstrom": 0.045, "relaxed_positions_of_atoms_that_moved_over_0.15_angstrom": {"Hf1": [1.72, 1.33, 8.58], "Hf3": [10.33, 8.26, 5.07], "Hf11": [1.63, 8.77, 7.02], "Hf14": [6.93, 5.39, 8.17], "O20": [7.42, -0.16, 6.01], "O21": [1.26, 9.5, 5.27], "O27": [4.57, 8.17, 1.05], "O28": [2.32, 1.73, 1.7], "O29": [8.85, 1.8, 8.19], "O32": [6.98, 4.62, 6.37], "O33": [2.84, 2.92, 8.1], "O35": [7.61, 3.53, 0.47], "O37": [10.36, -0.28, 9.21], "O39": [8.4, 1.17, 3.85], "O44": [5.8, 8.99, 5.69], "O45": [-0.04, 2.33, 9.12], "O46": [6.6, 2.22, 5.4], "O49": [11.41, 4.19, 6.84], "O50": [0.71, 6.99, 6.57], "O51": [1.85, 1.08, -0.93], "O56": [7.39, 0.25, 0.99], "O61": [9.01, 4.71, 8.28], "O62": [2.67, 0.95, 4.33], "O63": [4.95, 6.52, 5.23], "O64": [3.88, 4.17, 5.98], "O68": [2.28, 9.16, 11.28], "O70": [9.12, 3.15, 5.65], "O72": [0.19, 6.08, 9.04], "O76": [10.52, 9.83, 3.74], "O78": [9.2, 1.36, 10.82], "O79": [4.73, 0.56, -0.16], "O80": [2.44, 5.53, 7.82], "O81": [9.44, 6.41, 4.77], "O82": [10.95, 4.25, 3.72], "O85": [8.45, 8.8, 5.25], "O87": [-0.6, 9.02, 7.14], "O90": [1.06, 3.41, 0.19], "Si91": [7.11, 0.8, 4.74], "Si92": [2.14, 2.25, 0.17], "Si95": [7.55, 3.53, 5.36], "Si102": [7.29, 9.58, 5.99], "Si103": [9.84, 1.24, 9.31], "Si106": [2.57, 0.59, 2.79], "Si107": [0.77, 5.7, 7.56], "Cr108": [9.92, 3.21, 7.46]}}, {"charge": "−2", "unpaired_electrons": 4, "carriers": "on or beside the defect", "lowest_of_the_charges_tried_at_fermi_levels": "above 4.52 eV", "formation_energy_in_r2scan_ev": 9.59, "correction_included_in_hse06_ev": 0.57, "bonds_of_the_added_Cr": "O at 1.94, O at 1.99, O at 2.09, O at 2.25, O at 2.43 Å", "atoms_with_most_spin": [{"atom": "Cr108", "spin": 3.72}], "unpaired_electrons_tried_in_either_method": [0, 2, 4], "starts": {"HSE06": 1, "r²SCAN": 15}, "largest_force_ev_per_angstrom": 0.034, "relaxed_positions_of_atoms_that_moved_over_0.15_angstrom": {"Hf1": [1.76, 1.33, 8.58], "Hf3": [10.34, 8.2, 5.11], "Hf11": [1.63, 8.76, 7.04], "Hf14": [7.01, 5.43, 8.16], "O20": [7.49, -0.19, 5.93], "O21": [1.28, 9.48, 5.28], "O28": [2.33, 1.73, 1.74], "O29": [8.88, 1.64, 8.19], "O32": [7.0, 4.59, 6.36], "O33": [2.86, 2.94, 8.12], "O35": [7.59, 3.55, 0.45], "O37": [10.38, -0.37, 9.34], "O39": [8.37, 1.14, 3.73], "O40": [7.02, 4.45, 9.89], "O44": [5.8, 9.01, 5.67], "O45": [0.03, 2.21, 9.19], "O46": [6.62, 2.19, 5.36], "O49": [11.5, 4.19, 6.77], "O50": [0.68, 7.0, 6.57], "O51": [1.88, 1.03, -0.87], "O53": [5.73, 2.29, 10.42], "O54": [11.16, 1.23, 3.86], "O57": [3.56, 8.03, 6.87], "O58": [9.49, 10.27, 0.52], "O61": [8.94, 4.9, 8.33], "O62": [2.67, 0.92, 4.35], "O63": [4.94, 6.53, 5.23], "O64": [3.88, 4.18, 5.98], "O68": [2.29, 9.12, 11.3], "O70": [9.13, 3.11, 5.51], "O72": [0.22, 6.06, 9.04], "O74": [6.02, 0.14, 3.72], "O76": [10.51, 9.78, 3.77], "O78": [9.19, 1.36, 10.84], "O79": [4.72, 0.55, -0.14], "O80": [2.45, 5.57, 7.8], "O81": [9.46, 6.35, 4.78], "O82": [10.98, 4.23, 3.59], "O85": [8.45, 8.71, 5.31], "O87": [-0.61, 9.03, 7.16], "O90": [1.05, 3.37, 0.23], "Si91": [7.12, 0.78, 4.69], "Si92": [2.14, 2.23, 0.2], "Si95": [7.56, 3.52, 5.32], "Si102": [7.31, 9.58, 5.99], "Si103": [9.86, 1.17, 9.33], "Si107": [0.77, 5.69, 7.54], "Cr108": [10.09, 2.99, 7.36]}}]}